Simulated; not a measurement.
{"formula": "VCrRuGe", "space_group": "F-43m", "property": "plasma frequency and Fermi velocity", "method": {"name": "r²SCAN", "program": "The DFT code and BoltzTraP2 26.3.1", "known_error": "In our tests on 28 metals, its plasma frequencies missed the measured ones by 13% in the median and were mostly too high, most of all in the magnets Fe and FeSn, at 1.7 and 2.6 times the measured."}, "notes": ["BoltzTraP2 interpolated the bands from 145 irreducible k-points. The sums over the Fermi surface are at 300 K, without spin–orbit coupling. The plasma frequency is Drude's, unscreened. All electrons are taken to have one mean free path λ, which isn't calculated. Correlations that make electrons heavier are left out.", "These are the figures of the magnetic order that is given, and can change much with that order.", "The remaining notes are on the crystal's structure and ground state.", "r²SCAN puts the magnetic metals Cr, Fe and Co too low in energy beside many of their compounds, so one that has been made can seem unstable, most of all where that element is among its competing phases.", "r²SCAN can give a metal moments that are too large, or that the real one lacks, and can choose the wrong order."], "values": {"plasma_frequency_eV": 3.32, "rms_fermi_velocity_1e5_m_per_s": 3.6, "resistivity_times_mean_free_path_1e-16_ohm_m2": 16.9, "spin_polarisation_of_current_percent": -99}, "structure": {"cell": {"a": 5.942}, "sites": [["V", "4a", 0, 0, 0], ["Cr", "4c", 0.25, 0.25, 0.25], ["Ru", "4d", 0.75, 0.75, 0.75], ["Ge", "4b", 0.5, 0.5, 0.5]], "relaxed_in": "r²SCAN", "starting_structure": "a calculated one from the Open Quantum Materials Database"}, "ground_state": {"method": "r²SCAN", "program": "dft", "energy_above_hull_meV_per_atom": 59, "magnetic_order": "ferrimagnetic"}, "notes_on_the_results": {"notes": ["The mean plasma frequency is 0.17 eV for the majority spin and 3.32 eV for the minority spin, which add in squares. In these sums the two spins have 0.00 and 0.42 states per eV and atom. With one relaxation time, the current's spin polarisation is 99%, in favour of the minority spin."]}, "run_times": {"this_property": ["r²SCAN single point with band energies, 3 runs (4 atoms, 16×16×16 k-mesh, spin-polarised): from 19 s (bands at 145 k-points) to 38 s (bands at 320 k-points) on 4 vCPUs (AMD EPYC), summing to 77 s.", "BoltzTraP2, band interpolation and Boltzmann transport, 2 runs (4 atoms): 9 s (8 bands, 56 irreducible k-points) and 10 s (9 bands, 145 irreducible k-points) on 4 vCPUs (AMD EPYC).", "Together these used 6.4 vCPU-minutes."]}}